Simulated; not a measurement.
{"formula": "Cd2UOsO8", "space_group": "Cmmm", "property": "relaxed structure and formation energy", "method": {"name": "r²SCAN", "program": "dft", "known_error": "On compounds of Pa to Cm in our tests, with or without rVV10, it missed over 50 measured formation enthalpies by 0.07 to 0.08 eV per atom and 147 volumes by 2.2% on average. Its competing phases and elements may have used any of our builds. Put on one zero, their energies agreed within 0.13 meV per atom in nine of ten, but about one magnetic run in fifty ended in another state."}, "notes": ["A learned potential took the relaxation's first steps, and DFT finished it. No distortion of lower symmetry was looked for, except any that an order of spins or orbitals brings, so the crystal may be unstable against one.", "The values with spin–orbit coupling rest on a further run, with no atom moved. All the others leave it out. With Pa to Cm we haven't tested the coupling's effect on the formation energy against measurement, and it can differ much between functionals and between programs.", "The hull is built from a list of measured and predicted phases of these elements, in the same method. Most of those were relaxed by a learned potential and then loosely by DFT, which in a few left the potential's cell as it was.", "In our tests the cohesive energies of 22 transition metals missed by 0.4 eV per atom on average, and a compound carries its elements' errors in proportion.", "In our tests the cohesive energies of Th to Cm missed by up to 1 eV per atom.", "A label such as O1 counts that element's sites, in the structure's order.", "Our list of phases has no other structure of this formula, so none was compared.", "Uranium has no stable isotope, so this crystal is radioactive.", "Where empty 5f levels set the gap, that in r²SCAN can be far narrower than a hybrid functional's, and we haven't tested it against measurement."], "caution": "Some of these results are doubtful; see the notes after them.", "values": {"formation_energy_eV_per_atom": -1.876, "energy_above_hull_meV_per_atom": 45, "cohesive_energy_eV_per_atom": 5.08, "band_gap_eV": 0.34, "gap_is_direct": false, "least_direct_gap_eV": 0.48, "density_g_per_cm3": 8.07, "volume_Å3_per_atom": 13.4, "magnetic_order": "none", "formation_energy_with_spin_orbit_eV_per_atom": -1.9, "band_gap_with_spin_orbit_eV": 0.35, "least_direct_gap_with_spin_orbit_eV": 0.47, "dimensions_of_bonding": 3, "is_polar": false, "nearest_neighbours_Å": {"Os–O": 1.78, "U–O": 1.96, "Cd–O": 2.23}, "neighbours": {"Cd": "6 O (2 at 2.23, 2 at 2.27 and 2 at 2.32 Å) [CdO₆ octahedron, angles 85 to 95°]", "U": "6 O (2 at 1.96 and 4 at 2.18 Å) [UO₆ octahedron, uneven bonds, angles 75 to 105°]", "Os": "6 O (2 at 1.78 and 4 at 2.01 Å, the nearest two 180° apart) [OsO₆ octahedron, uneven bonds, angles 82 to 98°]", "O1": "1 U at 1.96 Å and 2 Cd at 2.27 Å", "O2": "1 Os at 1.78 Å and 2 Cd at 2.32 Å", "O3": "1 Os at 2.01 Å, 1 U at 2.18 Å and 1 Cd at 2.23 Å"}, "shortest_distances_of_other_pairs_Å": {"Cd–Cd": 3.14, "U–Os": 3.25, "Cd–Os": 3.83, "Cd–U": 3.87}, "lowest_mixture_of_other_formulas": [{"formula": "CdUO4", "space_group": "Cmmm", "share_of_atoms": 0.5, "formation_energy_eV_per_atom": -2.658, "structure_is_from": "the Materials Project"}, {"formula": "Cd2Os2O7", "space_group": "Fd-3m", "share_of_atoms": 0.306, "formation_energy_eV_per_atom": -1.244, "structure_is_from": "the Materials Project"}, {"formula": "OsO4", "space_group": "C2/c", "share_of_atoms": 0.139, "formation_energy_eV_per_atom": -1.023, "structure_is_from": "the Materials Project"}, {"formula": "CdO", "space_group": "Fm-3m", "share_of_atoms": 0.056, "formation_energy_eV_per_atom": -1.257, "structure_is_from": "the Materials Project"}], "energy_above_that_mixture_meV_per_atom": 45}, "structure": {"cell": {"a": 6.977, "b": 7.096, "c": 6.494}, "sites": [["Cd", "4k", 0, 0, 0.2582], ["U", "2b", 0.5, 0, 0], ["Os", "2c", 0.5, 0, 0.5], ["O", "4g", 0.2196, 0, 0], ["O", "4h", 0.2448, 0, 0.5], ["O", "8n", 0, 0.3141, 0.2669]], "relaxed_in": "r²SCAN", "before_relaxation": {"source": "a calculated one from the Alexandria database", "space_group": "Cmmm", "cell": {"a": 7.107, "b": 7.234, "c": 6.506}, "sites": [["Cd", "4k", 0, 0, 0.2569], ["U", "2b", 0.5, 0, 0], ["Os", "2c", 0.5, 0, 0.5], ["O", "4g", 0.2215, 0, 0], ["O", "4h", 0.2458, 0, 0.5], ["O", "8n", 0, 0.3151, 0.2655]]}}, "notes_on_the_results": {"notes": ["With a gap as narrow as this crystal's, r²SCAN can put the wrong valley lowest, as it does in Ge.", "Through its 6 O, Cd shares edges with 2 Cd, and corners with 4 U and 4 Os. Through its 6 O, U shares edges with 2 Os, and corners with 8 Cd. Through its 6 O, Os shares edges with 2 U, and corners with 8 Cd.", "The formation energy is relative to hcp Cd, α-U, hcp Os and O₂ molecules.", "No moments survive from a start with parallel spins.", "The band gap is indirect, from a point near k = (0.33, 0.02, 0.5) to a point near k = (0.71, 0.01, 0.5). The least direct gap lies at a point near k = (0.54, 0, 0.5). Here k is in the reciprocal axes of the conventional cell.", "Spin–orbit coupling changes the gap by at most a third, and on average narrows the direct gaps by under a third of the least one, so the bands are taken not to be inverted by it."]}, "run_times": {"relaxation_and_ground_state": ["The learned potential PET-OMat, first guess at the structure, which DFT may not use (12 atoms): 6 s on 4 vCPUs (AMD EPYC).", "r²SCAN single point, 3 runs (12 atoms): from 6 s (72 k-points) to 14 s (256 k-points) on 4 vCPUs, summing to 29 s.", "r²SCAN relaxation (12 atoms, 108 k-points, 7 steps): 81 s on 4 vCPUs (Intel Xeon).", "r²SCAN single point with band energies (12 atoms, 150 k-points, bands at 147 k-points): 9 s on 16 vCPUs (Intel Xeon).", "r²SCAN single point with band energies, 2 runs (12 atoms, 150 k-points, bands at 30 k-points): 20 s each on 4 vCPUs (Intel Xeon).", "r²SCAN+SOC single point with band energies, 2 runs (12 atoms, 72 k-points): 8 s (bands at 14 k-points) and 9 s (with a search for the band edges over many further k-points) on 16 vCPUs (Intel Xeon).", "Together these used 17 vCPU-minutes."]}}